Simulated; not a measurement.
{"material": "amorphous Sb₁₈Te₅₂Se₃₀", "nominal_atomic_percent": {"Sb": 18.0, "Se": 30.0, "Te": 52.0}, "how_its_cells_were_made": "A learned potential (a NEP) cooled 6 melts of about 100 atoms (starting temperature 1200 K) at 0.7 K/ps, under 0.3 GPa, and another, PET-MAD, annealed them. VASP, in r²SCAN+rVV10 without spin, then relaxed each glass's atoms and volume at 0 K. The melts were cooled under a load, which was chosen to bring six trial glasses near their measured densities. So fast a quench leaves more disorder than a real glass has, and the composition may really crystallise or unmix.", "cell": "Number 6 of 6. One cell's values scatter about the glass's.", "atoms_in_the_cell": {"Sb": 18, "Se": 30, "Te": 52}, "structure": {"method": "A learned potential's quench, last relaxed in r²SCAN+rVV10 by our DFT code.", "cubic_cell_side_angstrom": 15.056, "positions_angstrom": {"Sb": [[6.18, 10.98, 0.26], [10.91, 2.7, 11.73], [6.49, 8.24, 3.41], [1.66, 12.82, 8.68], [1.69, 8.28, 11.75], [4.81, 2.14, 13.11], [13.33, 3.45, 14.89], [4.82, 11.07, 11.42], [9.91, 13.23, 4.26], [12.48, 14.49, 12.07], [1.66, 6.04, 14.99], [7.34, 3.45, 10.26], [2.99, 9.39, 1.72], [2.38, 14.02, 12.56], [14.14, 5.37, 11.94], [4.04, 0.87, 9.43], [9.54, 12.18, 14.52], [13.33, 14.92, 0.83]], "Se": [[1.71, 5.69, 11.74], [0.86, 7.69, 7.93], [10.2, 10.88, 5.59], [4.79, 14.44, 11.46], [10.63, 12.58, 12.14], [11.38, 0.64, 14.35], [2.55, 1.18, 13.99], [11.18, 4.71, 13.31], [7.29, 8.19, 5.91], [5.07, 7.18, 9.97], [7.81, 10.6, 13.29], [4.45, 4.59, 14.04], [8.94, 14.68, 6.1], [4.11, 11.74, 13.79], [12.26, 12.72, 1.8], [14.58, 2.9, 12.49], [6.93, 4.81, 7.52], [5.15, 8.53, 0.44], [14.03, 6.02, 14.71], [4.24, 13.12, 8.22], [14.05, 8.64, 10.71], [1.18, 8.65, 14.28], [14.35, 13.57, 13.57], [4.03, 3.13, 10.82], [7.7, 14.05, 14.66], [2.26, 11.36, 10.8], [7.53, 12.31, 3.46], [2.17, 7.01, 2.38], [8.4, 2.0, 12.38], [4.55, 9.89, 3.85]], "Te": [[9.99, 4.0, 9.36], [7.37, 12.26, 6.97], [13.59, 12.4, 10.0], [8.11, 7.2, 14.16], [8.71, 12.09, 9.31], [1.55, 1.39, 6.78], [4.15, 13.16, 5.63], [3.66, 5.93, 5.34], [8.14, 3.68, 3.56], [8.74, 14.7, 10.81], [11.34, 1.17, 7.58], [12.77, 7.72, 5.36], [0.41, 9.89, 4.31], [4.16, 13.35, 2.16], [13.65, 4.98, 8.61], [0.21, 3.88, 3.6], [11.81, 1.16, 3.17], [0.33, 12.7, 4.37], [12.39, 3.93, 2.85], [13.19, 7.09, 2.73], [9.28, 6.25, 4.11], [7.81, 2.76, 6.22], [11.46, 7.83, 10.83], [4.65, 8.25, 12.27], [8.99, 0.42, 1.36], [12.98, 14.21, 6.58], [10.93, 8.51, 8.25], [7.1, 0.95, 8.85], [14.42, 1.05, 4.95], [11.33, 11.43, 7.79], [11.08, 5.63, 6.16], [5.88, 9.81, 7.32], [4.8, 0.99, 1.41], [8.33, 4.58, 15.03], [1.41, 13.21, 1.9], [1.21, 0.16, 10.23], [10.75, 7.58, 1.37], [4.31, 4.68, 7.7], [5.79, 4.32, 1.16], [8.71, 6.36, 11.5], [6.87, 0.74, 3.26], [1.07, 5.2, 7.04], [7.43, 8.11, 9.59], [11.82, 9.35, 14.45], [2.18, 9.2, 6.41], [13.64, 10.77, 0.88], [8.54, 10.15, 2.44], [3.34, 3.68, 3.76], [1.02, 3.03, 1.08], [13.45, 2.27, 9.07], [14.02, 10.79, 12.19], [3.78, 0.91, 5.22]]}}, "density": {"method": "The volume that VASP's r²SCAN+rVV10 gave after the learned potential's quench.", "known_error": "It was about 4% under the measured density in 32 chalcogenide glasses and films.", "g_per_cm3": 5.45}, "thermal_conductivity": {"method": "Calculated by the harmonic theory of Allen and Feldman, in r²SCAN+rVV10 without spin, by our plane-wave PAW DFT code. That relaxed the cell's atoms again at its volume, to 0.003 eV/Å, and found its force constants by perturbation theory, at 300 eV and Γ. They were interpolated to 4×4×4 wavevectors, with the long-ranged forces of the Born charges. A mode's diffusivity sums its couplings to the others by the heat flux, and we gave that sum's delta function a Gaussian's standard deviation of 0.28 meV, which is four spacings of the lower half of the modes. The modes have Bose–Einstein statistics, and the structure is frozen at every temperature. Anharmonicity, the long free paths of sound waves, any electrons' heat and a film's interfaces are left out.", "known_error": "It usually reads low, and it failed its check on changes. For about 35 chalcogenide glasses and films at room temperature, it gave a median of about 0.75 of the measured value, and 0.6 to 1.15 for eight in ten. Most bulk selenides read about 0.7, as did Ge₂Sb₂Te₅, the best-measured film, while one laboratory's films and two Te-rich glasses mostly read high. It followed the changes among bulk Ge–Ga–Se glasses, but among like tellurides it did worse than assuming none. Other temperatures are unchecked, and many such glasses soften or crystallise below 600 K.", "cautions": ["Some of these results are doubtful; see the notes after them."], "at_300_k_w_per_m_k": 0.159, "along_x_y_and_z_at_300_k_w_per_m_k": [0.167, 0.153, 0.158], "by_temperature_w_per_m_k": {"100 K": 0.149, "150 K": 0.155, "200 K": 0.157, "250 K": 0.159, "300 K": 0.159, "400 K": 0.16, "500 K": 0.16, "600 K": 0.16}, "notes_on_the_results": {"cautions": ["In this cell, some interpolated modes away from Γ are imaginary, and are left out."]}}, "dielectric_response": {"method": "Perturbation theory in r²SCAN+rVV10 by our DFT code, on one shifted k-point, with the ions' part from the harmonic modes at Γ. One soft mode can dominate that part in a cell.", "known_error": "These weren't checked against measurements, and defect levels in a quenched cell's gap can inflate them. In 99 chalcogenide cells the electronic constant was a median 6% above that of a method in VASP, and the static one 9%. In this cell, the program warned that the k-points may be too few for this response.", "electronic_dielectric_constant": 16.7, "static_dielectric_constant": 40.5, "mean_born_charges_e": {"Sb": 3.64, "Se": -2.14, "Te": -0.03}}, "run_times": ["r²SCAN+rVV10 relaxation, perturbation theory with a field and Allen–Feldman sums in our DFT code (100 atoms): 3,475 s on 16 vCPUs (AMD EPYC)."]}